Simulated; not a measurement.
{"formula": "Ca2Cu3Al2", "space_group": "C2/m", "property": "plasma frequency and Fermi velocity", "method": {"name": "r²SCAN", "program": "The DFT code and BoltzTraP2 26.3.1", "known_error": "In our tests on 28 metals, its plasma frequencies missed the measured ones by 13% in the median and were mostly too high, most of all in the magnets Fe and FeSn, at 1.7 and 2.6 times the measured."}, "notes": ["BoltzTraP2 interpolated the bands from 1113 irreducible k-points. The sums over the Fermi surface are at 300 K, without spin–orbit coupling. The plasma frequency is Drude's, unscreened. All electrons are taken to have one mean free path λ, which isn't calculated. Correlations that make electrons heavier are left out."], "values": {"plasma_frequency_eV": 4.4, "rms_fermi_velocity_1e5_m_per_s": 5.76, "resistivity_times_mean_free_path_1e-16_ohm_m2": 16.0, "lowest_plasma_frequency_eV": 2.73, "highest_plasma_frequency_eV": 5.7, "resistivity_times_mean_free_path_along_best_axis_1e-16_ohm_m2": 10.7, "resistivity_times_mean_free_path_along_worst_axis_1e-16_ohm_m2": 35.7}, "structure": {"cell": {"a": 11.066, "b": 4.107, "c": 6.89, "beta": 118.8}, "sites": [["Ca", "4i", 0.3582, 0, 0.249], ["Cu", "2a", 0, 0, 0], ["Cu", "4i", 0.161, 0, 0.4242], ["Al", "4i", 0.3753, 0, 0.7929]], "relaxed_in": "r²SCAN", "starting_structure": "a calculated one from the Alexandria database"}, "ground_state": {"method": "r²SCAN", "program": "dft", "energy_above_hull_meV_per_atom": 74, "magnetic_order": "none"}, "notes_on_the_results": {"notes": ["The plasma frequency is 5.70 eV along b, 4.27 at 19° from the normal to the ab plane and 2.73 at 19° from a, with a root mean square of 4.40. On their own k-mesh, these sums have 0.44 states per eV and atom at the Fermi level.", "The resistivity times λ is 10.7 × 10⁻¹⁶ Ω m² along b, 15.1 at 20° from the normal to the ab plane and 35.7 at 2° from [10−1], with a harmonic mean of 16.0."]}, "run_times": {"this_property": ["r²SCAN single point with band energies, 5 runs (7 atoms, 360 k-points): from 8 s (bands at 418 k-points) to 32 s (bands at 1,113 k-points) on 16 vCPUs, summing to 1.9 min.", "BoltzTraP2, band interpolation and Boltzmann transport, 3 runs (7 atoms, 5 bands): from 6 s (164 irreducible k-points) to 10 s (1,113 irreducible k-points) on 4 vCPUs (AMD EPYC), summing to 22 s.", "Together these used 32 vCPU-minutes."]}}